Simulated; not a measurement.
{"material": "amorphous Sc₀.₆Ta₀.₄O₁.₉ on 4H-SiC", "family": "amorphous insulators on GaN and silicon carbide", "design": {"channel": "4H-SiC", "host": "Sc", "guest": "Ta", "share": 0.4, "nitrogen": 0}, "what": "one periodic stack of amorphous Sc₀.₆Ta₀.₄O₁.₉ and 4H-SiC(0001), with two interfaces", "formula": "Sc19Ta13C120H24O73Si120", "method": "Quenched from the melt with the learned potential PET-MAD, and partly relaxed in r²SCAN with the channel's inner planes held. The barriers use this stack's line-up, HSE06 edges for the channel, and dielectric-dependent PBE0 edges for the vibrating glass. The channel is two mirrored halves, whose backs are capped with hydrogen and face each other across a gap.", "check_against_measurements": {"summary": "Barriers for holes were compared with 18 photoemission values from three groups, mostly of simple oxides on GaN. A change of insulator within one group's values was 0.63 eV off, against 1.03 eV for predicting no change, but among the metal oxides alone it was hardly better than predicting no change. Barriers for electrons failed the same check (1.6 eV off, no better than no change), and oxynitrides, the interface's own dipole and the other properties are unchecked.", "properties": {"barrier for holes": {"bar": "missed, with an error in a change of 0.63 eV, where 0.5 was allowed and predicting no change gives 1.03", "least_change_taken_as_resolved": "0.65 eV"}}, "failed": {"barrier for electrons": "an error in a change of 1.63 eV, against a bar of 0.50 and 1.60 for predicting no change"}}, "known_limit": "Against 12 measured cases on GaN and SiC, ten of this method's conduction edges were within about 0.8 eV, as often high as low. MgO's was about 3 eV too low, and that of an oxide of Al and Ti 1.5 eV too high. So a change in the barrier for electrons between insulators was no better than predicting none.", "caveats": ["By our own rule, a cell is partly crystallised if its cations' strongest Bragg peak is over half a perfect crystal's. Glassy ones have 0.15 to 0.4 of it, and some lie between.", "The hybrid's gaps of these glasses can miss those of real films by about 2 eV either way. Silica's is 9.9 eV against a measured 8.9 (Afanas'ev and Stesmans, 2000), and MgO's barriers on GaN are 2.3 eV for holes and 0.1 for electrons, against a measured 1.2 and 2.8 (Supardan and colleagues, 2019)."], "quench_ps": 13.8, "partly_crystallised": false, "strongest_bragg_peak_of_the_cations": 0.212, "barriers_ev": {"electrons": 0.933, "holes": 1.704}, "r2scan_gap_at_one_k_point_ev": 2.752, "largest_force_left_ev_angstrom": 0.066, "structure_from_learned_potential": {"lattice_angstrom": [[9.228, 5.328, 0.0], [-9.228, 5.328, 0.0], [0.0, 0.0, 43.561]], "sites_fractional": [["Si", 0.0021, 0.5043, 0.629], ["Si", 0.1667, 0.8346, 0.6279], ["Si", 0.0026, 0.9992, 0.6291], ["Si", 0.1679, 0.3383, 0.6304], ["Si", 0.336, 0.671, 0.6279], ["Si", 0.3342, 0.1676, 0.6284], ["Si", 0.5019, 0.5035, 0.6309], ["Si", 0.665, 0.8361, 0.6287], ["Si", 0.501, 0.0026, 0.6285], ["Si", 0.6653, 0.33, 0.6293], ["Si", 0.8336, 0.6682, 0.6279], ["Si", 0.8378, 0.1672, 0.6309], ["C", 0.1684, 0.6692, 0.614], ["C", 0.3342, 0.0017, 0.6143], ["C", 0.1676, 0.17, 0.6154], ["C", 0.3353, 0.5022, 0.6153], ["C", 0.5009, 0.8369, 0.6139], ["C", 0.5007, 0.3357, 0.6155], ["C", 0.6661, 0.6687, 0.615], ["C", 0.8353, 1.0, 0.6153], ["C", 0.6698, 0.1666, 0.6151], ["C", 0.8321, 0.4992, 0.6152], ["C", 0.0006, 0.8338, 0.6138], ["C", 0.0015, 0.336, 0.6155], ["Si", 0.1669, 0.667, 0.571], ["Si", 0.3335, 0.0003, 0.571], ["Si", 0.1667, 0.1675, 0.5716], ["Si", 0.3336, 0.5, 0.5716], ["Si", 0.5002, 0.8341, 0.5709], ["Si", 0.5, 0.334, 0.5716], ["Si", 0.6661, 0.6669, 0.5715], ["Si", 0.8337, 1.0, 0.5717], ["Si", 0.6676, 0.1666, 0.5716], ["Si", 0.8329, 0.4994, 0.5715], ["Si", 1.0, 0.8335, 0.5709], ["Si", 0.0002, 0.3336, 0.5718], ["C", 0.1667, 0.5, 0.557], ["C", 0.3333, 0.8333, 0.557], ["C", 0.1667, 1.0, 0.557], ["C", 0.3333, 0.3333, 0.557], ["C", 0.5, 0.6667, 0.557], ["C", 0.5, 0.1667, 0.557], ["C", 0.6667, 0.5, 0.557], ["C", 0.8333, 0.8333, 0.557], ["C", 0.6667, 1.0, 0.557], ["C", 0.8333, 0.3333, 0.557], ["C", 0.0, 0.6667, 0.557], ["C", 0.0, 0.1667, 0.557], ["Si", 0.1667, 0.5, 0.5135], ["Si", 0.3333, 0.8333, 0.5135], ["Si", 0.1667, 1.0, 0.5135], ["Si", 0.3333, 0.3333, 0.5135], ["Si", 0.5, 0.6667, 0.5135], ["Si", 0.5, 0.1667, 0.5135], ["Si", 0.6667, 0.5, 0.5135], ["Si", 0.8333, 0.8333, 0.5135], ["Si", 0.6667, 1.0, 0.5135], ["Si", 0.8333, 0.3333, 0.5135], ["Si", 0.0, 0.6667, 0.5135], ["Si", 0.0, 0.1667, 0.5135], ["C", 0.1667, 0.6667, 0.499], ["C", 0.3333, 0.0, 0.499], ["C", 0.1667, 0.1667, 0.499], ["C", 0.3333, 0.5, 0.499], ["C", 0.5, 0.8333, 0.499], ["C", 0.5, 0.3333, 0.499], ["C", 0.6667, 0.6667, 0.499], ["C", 0.8333, 0.0, 0.499], ["C", 0.6667, 0.1667, 0.499], ["C", 0.8333, 0.5, 0.499], ["C", 0.0, 0.8333, 0.499], ["C", 0.0, 0.3333, 0.499], ["Si", 0.1667, 0.6667, 0.4557], ["Si", 0.3333, 0.0, 0.4557], ["Si", 0.1667, 0.1667, 0.4557], ["Si", 0.3333, 0.5, 0.4557], ["Si", 0.5, 0.8333, 0.4557], ["Si", 0.5, 0.3333, 0.4557], ["Si", 0.6667, 0.6667, 0.4557], ["Si", 0.8333, 0.0, 0.4557], ["Si", 0.6667, 0.1667, 0.4557], ["Si", 0.8333, 0.5, 0.4557], ["Si", 0.0, 0.8333, 0.4557], ["Si", 0.0, 0.3333, 0.4557], ["C", 1.0, 0.5, 0.4414], ["C", 0.1667, 0.8333, 0.4414], ["C", 0.0, 0.0, 0.4414], ["C", 0.1667, 0.3333, 0.4414], ["C", 0.3333, 0.6667, 0.4414], ["C", 0.3333, 0.1667, 0.4414], ["C", 0.5, 0.5, 0.4414], ["C", 0.6667, 0.8333, 0.4414], ["C", 0.5, 1.0, 0.4414], ["C", 0.6667, 0.3333, 0.4414], ["C", 0.8333, 0.6667, 0.4414], ["C", 0.8333, 0.1667, 0.4414], ["Si", 1.0, 0.5, 0.3979], ["Si", 0.1667, 0.8333, 0.3979], ["Si", 0.0, 0.0, 0.3979], ["Si", 0.1667, 0.3333, 0.3979], ["Si", 0.3333, 0.6667, 0.3979], ["Si", 0.3333, 0.1667, 0.3979], ["Si", 0.5, 0.5, 0.3979], ["Si", 0.6667, 0.8333, 0.3979], ["Si", 0.5, 1.0, 0.3979], ["Si", 0.6667, 0.3333, 0.3979], ["Si", 0.8333, 0.6667, 0.3979], ["Si", 0.8333, 0.1667, 0.3979], ["C", 0.1667, 0.6667, 0.3834], ["C", 0.3333, 0.0, 0.3834], ["C", 0.1667, 0.1667, 0.3834], ["C", 0.3333, 0.5, 0.3834], ["C", 0.5, 0.8333, 0.3834], ["C", 0.5, 0.3333, 0.3834], ["C", 0.6667, 0.6667, 0.3834], ["C", 0.8333, 0.0, 0.3834], ["C", 0.6667, 0.1667, 0.3834], ["C", 0.8333, 0.5, 0.3834], ["C", 0.0, 0.8333, 0.3834], ["C", 0.0, 0.3333, 0.3834], ["H", 0.1667, 0.6667, 0.3589], ["H", 0.3333, 0.0, 0.3589], ["H", 0.1667, 0.1667, 0.3589], ["H", 0.3333, 0.5, 0.3589], ["H", 0.5, 0.8333, 0.3589], ["H", 0.5, 0.3333, 0.3589], ["H", 0.6667, 0.6667, 0.3589], ["H", 0.8333, 0.0, 0.3589], ["H", 0.6667, 0.1667, 0.3589], ["H", 0.8333, 0.5, 0.3589], ["H", 0.0, 0.8333, 0.3589], ["H", 0.0, 0.3333, 0.3589], ["Si", 0.9998, 0.5045, 0.9992], ["Si", 0.1648, 0.8325, 0.9998], ["Si", 0.0051, 0.0061, 0.9989], ["Si", 0.1729, 0.338, 0.0015], ["Si", 0.3351, 0.6683, 0.0004], ["Si", 0.3355, 0.1679, 0.9998], ["Si", 0.4978, 0.4996, 0.0018], ["Si", 0.6699, 0.8401, 0.9977], ["Si", 0.5047, 0.0036, 0.9986], ["Si", 0.6655, 0.3374, 0.0006], ["Si", 0.8304, 0.6669, 0.9993], ["Si", 0.8374, 0.17, 0.9988], ["C", 0.1679, 0.6681, 0.014], ["C", 0.3347, 0.999, 0.0134], ["C", 0.1694, 0.1695, 0.0149], ["C", 0.3352, 0.5039, 0.0158], ["C", 0.5022, 0.8361, 0.0134], ["C", 0.4997, 0.3345, 0.0154], ["C", 0.6662, 0.6703, 0.0132], ["C", 0.8363, 0.0033, 0.0136], ["C", 0.6699, 0.1707, 0.0134], ["C", 0.8334, 0.5026, 0.0146], ["C", 0.9987, 0.8348, 0.0135], ["C", 0.0023, 0.3372, 0.0132], ["Si", 0.1669, 0.667, 0.0577], ["Si", 0.3337, 0.9995, 0.0573], ["Si", 0.1669, 0.1669, 0.0579], ["Si", 0.3337, 0.5007, 0.0585], ["Si", 0.5005, 0.834, 0.0573], ["Si", 0.4998, 0.3333, 0.0582], ["Si", 0.667, 0.668, 0.0574], ["Si", 0.8338, 0.0004, 0.0572], ["Si", 0.6672, 0.1672, 0.0573], ["Si", 0.8334, 0.5005, 0.0578], ["Si", 0.9996, 0.8337, 0.0574], ["Si", 0.9999, 0.3338, 0.0574], ["C", 0.1667, 0.5, 0.0721], ["C", 0.3333, 0.8333, 0.0721], ["C", 0.1667, 1.0, 0.0721], ["C", 0.3333, 0.3333, 0.0721], ["C", 0.5, 0.6667, 0.0721], ["C", 0.5, 0.1667, 0.0721], ["C", 0.6667, 0.5, 0.0721], ["C", 0.8333, 0.8333, 0.0721], ["C", 0.6667, 1.0, 0.0721], ["C", 0.8333, 0.3333, 0.0721], ["C", 0.0, 0.6667, 0.0721], ["C", 0.0, 0.1667, 0.0721], ["Si", 0.1667, 0.5, 0.1156], ["Si", 0.3333, 0.8333, 0.1156], ["Si", 0.1667, 1.0, 0.1156], ["Si", 0.3333, 0.3333, 0.1156], ["Si", 0.5, 0.6667, 0.1156], ["Si", 0.5, 0.1667, 0.1156], ["Si", 0.6667, 0.5, 0.1156], ["Si", 0.8333, 0.8333, 0.1156], ["Si", 0.6667, 1.0, 0.1156], ["Si", 0.8333, 0.3333, 0.1156], ["Si", 0.0, 0.6667, 0.1156], ["Si", 0.0, 0.1667, 0.1156], ["C", 0.1667, 0.6667, 0.1301], ["C", 0.3333, 0.0, 0.1301], ["C", 0.1667, 0.1667, 0.1301], ["C", 0.3333, 0.5, 0.1301], ["C", 0.5, 0.8333, 0.1301], ["C", 0.5, 0.3333, 0.1301], ["C", 0.6667, 0.6667, 0.1301], ["C", 0.8333, 0.0, 0.1301], ["C", 0.6667, 0.1667, 0.1301], ["C", 0.8333, 0.5, 0.1301], ["C", 0.0, 0.8333, 0.1301], ["C", 0.0, 0.3333, 0.1301], ["Si", 0.1667, 0.6667, 0.1734], ["Si", 0.3333, 0.0, 0.1734], ["Si", 0.1667, 0.1667, 0.1734], ["Si", 0.3333, 0.5, 0.1734], ["Si", 0.5, 0.8333, 0.1734], ["Si", 0.5, 0.3333, 0.1734], ["Si", 0.6667, 0.6667, 0.1734], ["Si", 0.8333, 0.0, 0.1734], ["Si", 0.6667, 0.1667, 0.1734], ["Si", 0.8333, 0.5, 0.1734], ["Si", 0.0, 0.8333, 0.1734], ["Si", 0.0, 0.3333, 0.1734], ["C", 1.0, 0.5, 0.1877], ["C", 0.1667, 0.8333, 0.1877], ["C", 0.0, 0.0, 0.1877], ["C", 0.1667, 0.3333, 0.1877], ["C", 0.3333, 0.6667, 0.1877], ["C", 0.3333, 0.1667, 0.1877], ["C", 0.5, 0.5, 0.1877], ["C", 0.6667, 0.8333, 0.1877], ["C", 0.5, 1.0, 0.1877], ["C", 0.6667, 0.3333, 0.1877], ["C", 0.8333, 0.6667, 0.1877], ["C", 0.8333, 0.1667, 0.1877], ["Si", 1.0, 0.5, 0.2312], ["Si", 0.1667, 0.8333, 0.2312], ["Si", 0.0, 0.0, 0.2312], ["Si", 0.1667, 0.3333, 0.2312], ["Si", 0.3333, 0.6667, 0.2312], ["Si", 0.3333, 0.1667, 0.2312], ["Si", 0.5, 0.5, 0.2312], ["Si", 0.6667, 0.8333, 0.2312], ["Si", 0.5, 1.0, 0.2312], ["Si", 0.6667, 0.3333, 0.2312], ["Si", 0.8333, 0.6667, 0.2312], ["Si", 0.8333, 0.1667, 0.2312], ["C", 0.1667, 0.6667, 0.2457], ["C", 0.3333, 0.0, 0.2457], ["C", 0.1667, 0.1667, 0.2457], ["C", 0.3333, 0.5, 0.2457], ["C", 0.5, 0.8333, 0.2457], ["C", 0.5, 0.3333, 0.2457], ["C", 0.6667, 0.6667, 0.2457], ["C", 0.8333, 0.0, 0.2457], ["C", 0.6667, 0.1667, 0.2457], ["C", 0.8333, 0.5, 0.2457], ["C", 0.0, 0.8333, 0.2457], ["C", 0.0, 0.3333, 0.2457], ["H", 0.1667, 0.6667, 0.2702], ["H", 0.3333, 0.0, 0.2702], ["H", 0.1667, 0.1667, 0.2702], ["H", 0.3333, 0.5, 0.2702], ["H", 0.5, 0.8333, 0.2702], ["H", 0.5, 0.3333, 0.2702], ["H", 0.6667, 0.6667, 0.2702], ["H", 0.8333, 0.0, 0.2702], ["H", 0.6667, 0.1667, 0.2702], ["H", 0.8333, 0.5, 0.2702], ["H", 0.0, 0.8333, 0.2702], ["H", 0.0, 0.3333, 0.2702], ["O", 0.0759, 0.8325, 0.7221], ["Sc", 0.1107, 0.8195, 0.8684], ["Sc", 0.4762, 0.6015, 0.8689], ["O", 0.6535, 0.3526, 0.9632], ["Ta", 0.0587, 0.0009, 0.817], ["O", 0.6464, 0.8329, 0.6666], ["O", 0.313, 0.593, 0.8398], ["O", 0.3173, 0.7518, 0.7192], ["O", 0.7986, 0.6397, 0.7235], ["Ta", 0.6499, 0.7166, 0.7994], ["O", 0.6418, 0.7199, 0.8408], ["O", 0.5102, 0.1619, 0.8554], ["O", 0.1611, 0.1452, 0.7133], ["O", 0.537, 0.3261, 0.9041], ["Ta", 0.9155, 0.1897, 0.8641], ["Ta", 0.6748, 0.0159, 0.9329], ["O", 0.9353, 0.3746, 0.884], ["Sc", 0.3347, 0.3496, 0.6992], ["O", 0.5111, 0.5531, 0.9124], ["O", 0.096, 0.9107, 0.7797], ["O", 0.175, 0.3528, 0.6685], ["Sc", 0.3841, 0.6457, 0.755], ["O", 0.8344, 0.9112, 0.7858], ["Sc", 0.3454, 0.2, 0.8764], ["O", 0.9306, 0.2055, 0.7387], ["O", 0.0152, 0.5256, 0.6661], ["O", 0.6752, 0.8639, 0.9601], ["O", 0.3027, 0.8348, 0.8578], ["O", 0.0107, 0.5028, 0.7242], ["Sc", 0.7219, 0.339, 0.8765], ["O", 0.3318, 0.625, 0.8971], ["Ta", 0.6238, 0.4653, 0.9333], ["O", 0.0187, 0.9988, 0.6668], ["O", 0.26, 0.7079, 0.7781], ["O", 0.5992, 0.0183, 0.7199], ["O", 0.1435, 0.8208, 0.9618], ["Sc", 0.7431, 0.0032, 0.7571], ["O", 0.3537, 0.0296, 0.7179], ["O", 0.7715, 0.6474, 0.7855], ["O", 0.1691, 0.1932, 0.802], ["O", 0.4861, 0.4915, 0.9638], ["Sc", 0.262, 0.8844, 0.7603], ["Sc", 0.9517, 0.634, 0.699], ["O", 0.8642, 0.0916, 0.9041], ["Sc", 0.0437, 0.1914, 0.9331], ["O", 0.5062, 0.5098, 0.6689], ["Sc", 0.1976, 0.0133, 0.9345], ["Ta", 0.3295, 0.5171, 0.9337], ["O", 0.8015, 0.5325, 0.9103], ["O", 0.8376, 0.921, 0.7229], ["O", 0.0591, 0.6065, 0.846], ["O", 0.5628, 0.8244, 0.7796], ["Ta", 0.9865, 0.6643, 0.9332], ["O", 0.8518, 0.1604, 0.6677], ["Sc", 0.9077, 0.8136, 0.7534], ["Sc", 0.8885, 0.5834, 0.8177], ["O", 0.1922, 0.3524, 0.9639], ["Ta", 0.5545, 0.1946, 0.7027], ["O", 0.8336, 0.6716, 0.6653], ["Sc", 0.3744, 0.7988, 0.8173], ["Sc", 0.9548, 0.1103, 0.6998], ["O", 0.1963, 0.0341, 0.8477], ["Sc", 0.5955, 0.13, 0.8145], ["O", 0.3426, 0.6841, 0.6656], ["O", 0.1021, 0.6447, 0.9035], ["O", 0.555, 0.8804, 0.9023], ["O", 0.9692, 0.796, 0.8347], ["O", 0.548, 0.7297, 0.7202], ["O", 0.5318, 0.0115, 0.9611], ["O", 0.3928, 0.3919, 0.8542], ["O", 0.5551, 0.9524, 0.8395], ["O", 0.8177, 0.652, 0.9612], ["Ta", 0.875, 0.3434, 0.7523], ["O", 0.4552, 0.5521, 0.7889], ["O", 0.6434, 0.1431, 0.9051], ["O", 0.3316, 0.1577, 0.6665], ["O", 0.6492, 0.3052, 0.6666], ["O", 0.329, 0.0077, 0.9002], ["O", 0.1597, 0.8419, 0.6656], ["O", 0.0237, 0.8333, 0.9105], ["O", 0.187, 0.1623, 0.9077], ["Ta", 0.1845, 0.9961, 0.6953], ["O", 0.2842, 0.4721, 0.7251], ["O", 0.0257, 0.0254, 0.9614], ["O", 0.7273, 0.4364, 0.839], ["O", 0.775, 0.2013, 0.8432], ["O", 0.1532, 0.3938, 0.9114], ["O", 0.4844, 0.3102, 0.7159], ["O", 0.8442, 0.1649, 0.9606], ["O", 0.3373, 0.1612, 0.9632], ["O", 0.718, 0.3091, 0.7268], ["O", 0.7343, 0.1708, 0.7777], ["Sc", 0.2802, 0.3939, 0.8191], ["O", 0.9231, 0.4685, 0.7847], ["Ta", 0.139, 0.5248, 0.8728], ["Ta", 0.4774, 0.9862, 0.8784], ["Ta", 0.4929, 0.8458, 0.6964], ["O", 0.3348, 0.6534, 0.9622], ["O", 0.9962, 0.5253, 0.962], ["O", 0.4981, 0.0004, 0.6666], ["Sc", 0.1778, 0.5329, 0.6963], ["Sc", 0.688, 0.6904, 0.6951], ["O", 0.4072, 0.9883, 0.7924], ["O", 0.1006, 0.3425, 0.8486], ["O", 0.9343, 0.0496, 0.8411]]}, "structure_after_r2scan": {"lattice_angstrom": [[9.228, 5.328, 0.0], [-9.228, 5.328, 0.0], [0.0, 0.0, 43.561]], "sites_fractional": [["Si", 0.9999, 0.5019, 0.6289], ["Si", 0.1656, 0.8327, 0.6274], ["Si", 0.0002, 0.9963, 0.6289], ["Si", 0.1657, 0.3355, 0.6301], ["Si", 0.3331, 0.6677, 0.6278], ["Si", 0.332, 0.1645, 0.6286], ["Si", 0.4996, 0.5003, 0.631], ["Si", 0.6628, 0.8336, 0.6288], ["Si", 0.4989, 0.0001, 0.6285], ["Si", 0.6631, 0.3274, 0.6296], ["Si", 0.8322, 0.666, 0.6283], ["Si", 0.836, 0.1649, 0.6311], ["C", 0.1665, 0.6668, 0.614], ["C", 0.3333, 0.0001, 0.6141], ["C", 0.1657, 0.1674, 0.6155], ["C", 0.3336, 0.4999, 0.6153], ["C", 0.4986, 0.8343, 0.6141], ["C", 0.4988, 0.333, 0.6157], ["C", 0.6647, 0.6666, 0.6153], ["C", 0.8333, 0.9978, 0.6154], ["C", 0.6681, 0.1647, 0.6153], ["C", 0.83, 0.497, 0.6154], ["C", 0.9988, 0.8313, 0.6137], ["C", 0.9994, 0.3339, 0.6155], ["Si", 0.1666, 0.6665, 0.571], ["Si", 0.3335, 0.0001, 0.571], ["Si", 0.1664, 0.1671, 0.5717], ["Si", 0.3334, 0.4996, 0.5717], ["Si", 0.4998, 0.8337, 0.571], ["Si", 0.4997, 0.3335, 0.5718], ["Si", 0.666, 0.6665, 0.5716], ["Si", 0.8333, 0.9995, 0.5717], ["Si", 0.6673, 0.1663, 0.5717], ["Si", 0.8324, 0.4989, 0.5716], ["Si", 0.9995, 0.8329, 0.5709], ["Si", 0.9998, 0.3332, 0.5719], ["C", 0.1667, 0.5, 0.557], ["C", 0.3333, 0.8333, 0.557], ["C", 0.1667, 1.0, 0.557], ["C", 0.3333, 0.3333, 0.557], ["C", 0.5, 0.6667, 0.557], ["C", 0.5, 0.1667, 0.557], ["C", 0.6667, 0.5, 0.557], ["C", 0.8333, 0.8333, 0.557], ["C", 0.6667, 1.0, 0.557], ["C", 0.8333, 0.3333, 0.557], ["C", 0.0, 0.6667, 0.557], ["C", 0.0, 0.1667, 0.557], ["Si", 0.1667, 0.5, 0.5135], ["Si", 0.3333, 0.8333, 0.5135], ["Si", 0.1667, 1.0, 0.5135], ["Si", 0.3333, 0.3333, 0.5135], ["Si", 0.5, 0.6667, 0.5135], ["Si", 0.5, 0.1667, 0.5135], ["Si", 0.6667, 0.5, 0.5135], ["Si", 0.8333, 0.8333, 0.5135], ["Si", 0.6667, 1.0, 0.5135], ["Si", 0.8333, 0.3333, 0.5135], ["Si", 0.0, 0.6667, 0.5135], ["Si", 0.0, 0.1667, 0.5135], ["C", 0.1667, 0.6667, 0.499], ["C", 0.3333, 0.0, 0.499], ["C", 0.1667, 0.1667, 0.499], ["C", 0.3333, 0.5, 0.499], ["C", 0.5, 0.8333, 0.499], ["C", 0.5, 0.3333, 0.499], ["C", 0.6667, 0.6667, 0.499], ["C", 0.8333, 0.0, 0.499], ["C", 0.6667, 0.1667, 0.499], ["C", 0.8333, 0.5, 0.499], ["C", 0.0, 0.8333, 0.499], ["C", 0.0, 0.3333, 0.499], ["Si", 0.1667, 0.6667, 0.4557], ["Si", 0.3333, 0.0, 0.4557], ["Si", 0.1667, 0.1667, 0.4557], ["Si", 0.3333, 0.5, 0.4557], ["Si", 0.5, 0.8333, 0.4557], ["Si", 0.5, 0.3333, 0.4557], ["Si", 0.6667, 0.6667, 0.4557], ["Si", 0.8333, 0.0, 0.4557], ["Si", 0.6667, 0.1667, 0.4557], ["Si", 0.8333, 0.5, 0.4557], ["Si", 0.0, 0.8333, 0.4557], ["Si", 0.0, 0.3333, 0.4557], ["C", 1.0, 0.5, 0.4414], ["C", 0.1667, 0.8333, 0.4414], ["C", 0.0, 0.0, 0.4414], ["C", 0.1667, 0.3333, 0.4414], ["C", 0.3333, 0.6667, 0.4414], ["C", 0.3333, 0.1667, 0.4414], ["C", 0.5, 0.5, 0.4414], ["C", 0.6667, 0.8333, 0.4414], ["C", 0.5, 1.0, 0.4414], ["C", 0.6667, 0.3333, 0.4414], ["C", 0.8333, 0.6667, 0.4414], ["C", 0.8333, 0.1667, 0.4414], ["Si", 1.0, 0.5, 0.3979], ["Si", 0.1667, 0.8333, 0.3979], ["Si", 0.0, 0.0, 0.3979], ["Si", 0.1667, 0.3333, 0.3979], ["Si", 0.3333, 0.6667, 0.3979], ["Si", 0.3333, 0.1667, 0.3979], ["Si", 0.5, 0.5, 0.3979], ["Si", 0.6667, 0.8333, 0.3979], ["Si", 0.5, 1.0, 0.3979], ["Si", 0.6667, 0.3333, 0.3979], ["Si", 0.8333, 0.6667, 0.3979], ["Si", 0.8333, 0.1667, 0.3979], ["C", 0.1667, 0.6667, 0.3834], ["C", 0.3333, 0.0, 0.3834], ["C", 0.1667, 0.1667, 0.3834], ["C", 0.3333, 0.5, 0.3834], ["C", 0.5, 0.8333, 0.3834], ["C", 0.5, 0.3333, 0.3834], ["C", 0.6667, 0.6667, 0.3834], ["C", 0.8333, 0.0, 0.3834], ["C", 0.6667, 0.1667, 0.3834], ["C", 0.8333, 0.5, 0.3834], ["C", 0.0, 0.8333, 0.3834], ["C", 0.0, 0.3333, 0.3834], ["H", 0.1667, 0.6667, 0.3589], ["H", 0.3333, 0.0, 0.3589], ["H", 0.1667, 0.1667, 0.3589], ["H", 0.3333, 0.5, 0.3589], ["H", 0.5, 0.8333, 0.3589], ["H", 0.5, 0.3333, 0.3589], ["H", 0.6667, 0.6667, 0.3589], ["H", 0.8333, 0.0, 0.3589], ["H", 0.6667, 0.1667, 0.3589], ["H", 0.8333, 0.5, 0.3589], ["H", 0.0, 0.8333, 0.3589], ["H", 0.0, 0.3333, 0.3589], ["Si", 0.9987, 0.5018, 0.9996], ["Si", 0.1636, 0.8297, 1.0], ["Si", 0.0041, 0.0036, 0.9992], ["Si", 0.1718, 0.3353, 0.0015], ["Si", 0.3339, 0.6655, 0.0004], ["Si", 0.3343, 0.1656, 0.9999], ["Si", 0.4973, 0.4975, 0.002], ["Si", 0.6688, 0.8373, 0.9981], ["Si", 0.5035, 0.0012, 0.999], ["Si", 0.6644, 0.3347, 0.001], ["Si", 0.8298, 0.6646, 0.9997], ["Si", 0.836, 0.1674, 0.999], ["C", 0.1673, 0.666, 0.0141], ["C", 0.3337, 0.9969, 0.0134], ["C", 0.1687, 0.1676, 0.015], ["C", 0.3344, 0.5017, 0.0158], ["C", 0.5008, 0.8335, 0.0135], ["C", 0.4987, 0.3323, 0.0155], ["C", 0.6655, 0.6683, 0.0133], ["C", 0.8354, 0.001, 0.0137], ["C", 0.669, 0.1687, 0.0136], ["C", 0.8325, 0.5002, 0.0148], ["C", 0.9981, 0.8329, 0.0137], ["C", 0.0014, 0.3349, 0.0132], ["Si", 0.1669, 0.6666, 0.0577], ["Si", 0.3334, 0.999, 0.0572], ["Si", 0.1669, 0.1666, 0.0579], ["Si", 0.3335, 0.5002, 0.0585], ["Si", 0.5001, 0.8333, 0.0573], ["Si", 0.4994, 0.3328, 0.0582], ["Si", 0.6667, 0.6675, 0.0574], ["Si", 0.8337, 0.0, 0.0572], ["Si", 0.6672, 0.167, 0.0574], ["Si", 0.8332, 0.5, 0.0578], ["Si", 0.9993, 0.8333, 0.0574], ["Si", 0.9997, 0.3333, 0.0573], ["C", 0.1667, 0.5, 0.0721], ["C", 0.3333, 0.8333, 0.0721], ["C", 0.1667, 1.0, 0.0721], ["C", 0.3333, 0.3333, 0.0721], ["C", 0.5, 0.6667, 0.0721], ["C", 0.5, 0.1667, 0.0721], ["C", 0.6667, 0.5, 0.0721], ["C", 0.8333, 0.8333, 0.0721], ["C", 0.6667, 1.0, 0.0721], ["C", 0.8333, 0.3333, 0.0721], ["C", 0.0, 0.6667, 0.0721], ["C", 0.0, 0.1667, 0.0721], ["Si", 0.1667, 0.5, 0.1156], ["Si", 0.3333, 0.8333, 0.1156], ["Si", 0.1667, 1.0, 0.1156], ["Si", 0.3333, 0.3333, 0.1156], ["Si", 0.5, 0.6667, 0.1156], ["Si", 0.5, 0.1667, 0.1156], ["Si", 0.6667, 0.5, 0.1156], ["Si", 0.8333, 0.8333, 0.1156], ["Si", 0.6667, 1.0, 0.1156], ["Si", 0.8333, 0.3333, 0.1156], ["Si", 0.0, 0.6667, 0.1156], ["Si", 0.0, 0.1667, 0.1156], ["C", 0.1667, 0.6667, 0.1301], ["C", 0.3333, 0.0, 0.1301], ["C", 0.1667, 0.1667, 0.1301], ["C", 0.3333, 0.5, 0.1301], ["C", 0.5, 0.8333, 0.1301], ["C", 0.5, 0.3333, 0.1301], ["C", 0.6667, 0.6667, 0.1301], ["C", 0.8333, 0.0, 0.1301], ["C", 0.6667, 0.1667, 0.1301], ["C", 0.8333, 0.5, 0.1301], ["C", 0.0, 0.8333, 0.1301], ["C", 0.0, 0.3333, 0.1301], ["Si", 0.1667, 0.6667, 0.1734], ["Si", 0.3333, 0.0, 0.1734], ["Si", 0.1667, 0.1667, 0.1734], ["Si", 0.3333, 0.5, 0.1734], ["Si", 0.5, 0.8333, 0.1734], ["Si", 0.5, 0.3333, 0.1734], ["Si", 0.6667, 0.6667, 0.1734], ["Si", 0.8333, 0.0, 0.1734], ["Si", 0.6667, 0.1667, 0.1734], ["Si", 0.8333, 0.5, 0.1734], ["Si", 0.0, 0.8333, 0.1734], ["Si", 0.0, 0.3333, 0.1734], ["C", 1.0, 0.5, 0.1877], ["C", 0.1667, 0.8333, 0.1877], ["C", 0.0, 0.0, 0.1877], ["C", 0.1667, 0.3333, 0.1877], ["C", 0.3333, 0.6667, 0.1877], ["C", 0.3333, 0.1667, 0.1877], ["C", 0.5, 0.5, 0.1877], ["C", 0.6667, 0.8333, 0.1877], ["C", 0.5, 1.0, 0.1877], ["C", 0.6667, 0.3333, 0.1877], ["C", 0.8333, 0.6667, 0.1877], ["C", 0.8333, 0.1667, 0.1877], ["Si", 1.0, 0.5, 0.2312], ["Si", 0.1667, 0.8333, 0.2312], ["Si", 0.0, 0.0, 0.2312], ["Si", 0.1667, 0.3333, 0.2312], ["Si", 0.3333, 0.6667, 0.2312], ["Si", 0.3333, 0.1667, 0.2312], ["Si", 0.5, 0.5, 0.2312], ["Si", 0.6667, 0.8333, 0.2312], ["Si", 0.5, 1.0, 0.2312], ["Si", 0.6667, 0.3333, 0.2312], ["Si", 0.8333, 0.6667, 0.2312], ["Si", 0.8333, 0.1667, 0.2312], ["C", 0.1667, 0.6667, 0.2457], ["C", 0.3333, 0.0, 0.2457], ["C", 0.1667, 0.1667, 0.2457], ["C", 0.3333, 0.5, 0.2457], ["C", 0.5, 0.8333, 0.2457], ["C", 0.5, 0.3333, 0.2457], ["C", 0.6667, 0.6667, 0.2457], ["C", 0.8333, 0.0, 0.2457], ["C", 0.6667, 0.1667, 0.2457], ["C", 0.8333, 0.5, 0.2457], ["C", 0.0, 0.8333, 0.2457], ["C", 0.0, 0.3333, 0.2457], ["H", 0.1667, 0.6667, 0.2702], ["H", 0.3333, 0.0, 0.2702], ["H", 0.1667, 0.1667, 0.2702], ["H", 0.3333, 0.5, 0.2702], ["H", 0.5, 0.8333, 0.2702], ["H", 0.5, 0.3333, 0.2702], ["H", 0.6667, 0.6667, 0.2702], ["H", 0.8333, 0.0, 0.2702], ["H", 0.6667, 0.1667, 0.2702], ["H", 0.8333, 0.5, 0.2702], ["H", 0.0, 0.8333, 0.2702], ["H", 0.0, 0.3333, 0.2702], ["O", 0.0647, 0.8182, 0.7212], ["Sc", 0.1011, 0.8052, 0.8691], ["Sc", 0.4678, 0.5867, 0.8685], ["O", 0.6514, 0.3468, 0.9635], ["Ta", 0.0501, 0.9845, 0.8172], ["O", 0.6417, 0.8283, 0.6668], ["O", 0.3042, 0.5771, 0.84], ["O", 0.3089, 0.7417, 0.7197], ["O", 0.785, 0.6245, 0.724], ["Ta", 0.6397, 0.6998, 0.799], ["O", 0.633, 0.7053, 0.8404], ["O", 0.5036, 0.1479, 0.8553], ["O", 0.1533, 0.1348, 0.7134], ["O", 0.5289, 0.3127, 0.9045], ["Ta", 0.9062, 0.1758, 0.8637], ["Ta", 0.671, 0.0097, 0.9335], ["O", 0.9275, 0.3608, 0.8838], ["Sc", 0.3281, 0.3393, 0.6985], ["O", 0.5027, 0.5394, 0.9119], ["O", 0.0851, 0.89, 0.78], ["O", 0.1713, 0.3473, 0.6683], ["Sc", 0.3758, 0.6323, 0.7547], ["O", 0.824, 0.8943, 0.7854], ["Sc", 0.3388, 0.187, 0.8761], ["O", 0.922, 0.1889, 0.7391], ["O", 0.0108, 0.5204, 0.6662], ["O", 0.6734, 0.8591, 0.9605], ["O", 0.2934, 0.82, 0.859], ["O", 0.9993, 0.4863, 0.7247], ["Sc", 0.7152, 0.3264, 0.8769], ["O", 0.3254, 0.6154, 0.897], ["Ta", 0.6168, 0.4536, 0.9333], ["O", 0.0134, 0.9914, 0.6667], ["O", 0.248, 0.6891, 0.7782], ["O", 0.5902, 0.0046, 0.7202], ["O", 0.1413, 0.8156, 0.9621], ["Sc", 0.7314, 0.9846, 0.7563], ["O", 0.3457, 0.0188, 0.7177], ["O", 0.7633, 0.6316, 0.7858], ["O", 0.161, 0.1765, 0.8023], ["O", 0.4848, 0.4878, 0.9639], ["Sc", 0.2528, 0.8657, 0.7595], ["Sc", 0.935, 0.6136, 0.6996], ["O", 0.859, 0.0823, 0.9043], ["Sc", 0.0394, 0.1844, 0.9331], ["O", 0.5017, 0.5038, 0.669], ["Sc", 0.1943, 0.0068, 0.935], ["Ta", 0.325, 0.5106, 0.9339], ["O", 0.7957, 0.5214, 0.9112], ["O", 0.8288, 0.9058, 0.7222], ["O", 0.0547, 0.5942, 0.8452], ["O", 0.5535, 0.808, 0.7792], ["Ta", 0.9813, 0.6569, 0.934], ["O", 0.8483, 0.1564, 0.668], ["Sc", 0.899, 0.7994, 0.7532], ["Sc", 0.8815, 0.5704, 0.8176], ["O", 0.1898, 0.3466, 0.9638], ["Ta", 0.5455, 0.1849, 0.702], ["O", 0.8309, 0.6675, 0.6659], ["Sc", 0.3559, 0.7789, 0.8181], ["Sc", 0.9472, 0.0984, 0.6995], ["O", 0.1869, 0.0183, 0.8482], ["Sc", 0.5829, 0.1067, 0.814], ["O", 0.3364, 0.6765, 0.6657], ["O", 0.0912, 0.6313, 0.9034], ["O", 0.5473, 0.871, 0.9033], ["O", 0.9602, 0.7816, 0.8354], ["O", 0.5392, 0.7192, 0.7198], ["O", 0.53, 0.0079, 0.9615], ["O", 0.3834, 0.3771, 0.854], ["O", 0.5413, 0.9314, 0.8396], ["O", 0.8178, 0.649, 0.9617], ["Ta", 0.864, 0.3246, 0.7524], ["O", 0.4448, 0.5365, 0.7889], ["O", 0.6368, 0.1326, 0.9052], ["O", 0.3277, 0.1528, 0.6668], ["O", 0.6472, 0.3037, 0.6672], ["O", 0.3242, 0.9973, 0.9008], ["O", 0.1629, 0.8413, 0.6649], ["O", 0.0193, 0.8254, 0.9111], ["O", 0.1825, 0.1538, 0.9077], ["Ta", 0.1764, 0.9847, 0.695], ["O", 0.2768, 0.4613, 0.7246], ["O", 0.0241, 0.0212, 0.9618], ["O", 0.7244, 0.4356, 0.8415], ["O", 0.763, 0.1859, 0.8434], ["O", 0.1471, 0.386, 0.9116], ["O", 0.4766, 0.2994, 0.7163], ["O", 0.841, 0.1604, 0.9608], ["O", 0.335, 0.1577, 0.9632], ["O", 0.7069, 0.293, 0.7273], ["O", 0.7217, 0.1494, 0.7775], ["Sc", 0.2708, 0.3785, 0.8188], ["O", 0.9099, 0.4431, 0.7858], ["Ta", 0.1307, 0.512, 0.8729], ["Ta", 0.4697, 0.9727, 0.8787], ["Ta", 0.4844, 0.8356, 0.6961], ["O", 0.3324, 0.648, 0.9622], ["O", 0.9946, 0.5198, 0.9624], ["O", 0.494, 0.9962, 0.6669], ["Sc", 0.1696, 0.5221, 0.696], ["Sc", 0.6831, 0.685, 0.6949], ["O", 0.3935, 0.9683, 0.7925], ["O", 0.0923, 0.3289, 0.8487], ["O", 0.9266, 0.0356, 0.8411]]}, "definitions": "The barrier for holes is the channel's valence edge less the insulator's, and that for electrons is the insulator's conduction edge less the channel's. By our own rule, the glass's valence edge passes over one filled level for every 20 anions, which in oxides usually puts it 0.2 to 0.7 eV under the highest, and with nitrogen can put it further. Its conduction edge passes over up to as many empty levels that are spread over fewer than ten atoms.", "run_times": ["r²SCAN and HSE06 on the channel's crystal (8 atoms): 8 s on 16 vCPUs (Intel Xeon).", "melt, quench and vibrations of the glass with PET-MAD, 6 runs (104 atoms): 848 to 2,731 s each on 4 vCPUs (AMD EPYC, Intel Xeon).", "r²SCAN relaxation of the glass in the DFT code, 6 runs (104 atoms): 116 to 658 s each on 16 vCPUs (AMD EPYC, Intel Xeon).", "levels of the glass in the DFT code, once with HSE06 and twice with dielectric-dependent PBE0, 6 runs (104 atoms): 251 to 586 s each on 16 vCPUs (AMD EPYC, Intel Xeon).", "melt and quench of the insulator on the channel with PET-MAD, 10 runs (273 atoms): 531 to 1,534 s each on 16 vCPUs (AMD EPYC, Intel Xeon).", "r²SCAN relaxation of the stack in the DFT code, 10 runs (369 atoms): 210 to 668 s each on 16 vCPUs (Intel Xeon)."]}